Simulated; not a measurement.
{"formula": "Rb3LaF7", "space_group": "Cm", "property": "Bader charges", "method": {"name": "r²SCAN, with Bader's analysis of the density", "program": "our DFT code", "known_error": "In our tests on over 100 crystals, our DFT code's and VASP's mean charges of an element differed by 0.01 e in the median, and by about 0.3 e at most, in perchlorates, where our DFT code's match a calculation with all the electrons."}, "notes": ["Sites are numbered by element in the order of the structure's list, and are given only where an element's atoms differ by 0.05 e or more.", "A Bader charge is not an oxidation state: in a salt it's usually smaller, and in an alloy it also counts how the atoms share the space.", "Our own script averages the atoms' charges, and gives any maximum of the density on a bond between two like atoms of a non-metal or metalloid to those atoms.", "Electrons between the atoms, as in an electride, count as an atom's unless the density has a maximum there.", "The remaining notes are on the crystal's structure and ground state.", "r²SCAN can give a metal moments that are too large, or that the real one lacks, and can choose the wrong order."], "caution": "The crystal's structure or ground state is in some doubt; see the notes after the results.", "structure": {"cell": {"a": 9.727, "b": 9.258, "c": 7.105, "beta": 132.25}, "sites": [["Rb", "2a", 0, 0, 0], ["Rb", "4b", 0.0108, 0.2708, 0.5629], ["La", "2a", 0.5601, 0, 0.1164], ["F", "2a", 0.3738, 0, 0.212], ["F", "2a", 0.6757, 0, 0.9174], ["F", "2a", 0.8637, 0, 0.503], ["F", "4b", 0.1219, 0.2544, 0.2813], ["F", "4b", 0.3787, 0.1962, 0.8167]], "relaxed_in": "r²SCAN", "starting_structure": "a calculated one from the Alexandria database"}, "values": {"mean_charges_e": {"Rb": 0.91, "La": 2.33, "F": -0.72}, "charges_of_unlike_sites_e": {"F1": -0.83, "F2": -0.83, "F3": -0.81, "F4": -0.64, "F5": -0.66}, "mean_basin_volumes_Å3": {"Rb": 26.3, "La": 18.9, "F": 17.7}}, "ground_state": {"method": "r²SCAN", "program": "our DFT code", "energy_above_hull_meV_per_atom": 88, "magnetic_order": "ferromagnetic", "kind_of_order_is_decided_in_this_method": false}, "notes_on_the_results": {"notes": ["The basins leave out 6% of the cell, where the density is under 0.001 electrons per bohr³.", "The remaining notes are on the crystal's structure and ground state.", "The magnetic order is undecided, since the lowest states are too close to rank with confidence.", "The ground state's Fermi level lies about 0.2 eV below a gap of about 6.3 eV, with 1 hole between them for every 11 atoms. The crystal's carriers and moments are those of holes in its anions' p bands. A functional without exact exchange spreads such holes too far, and so can a hybrid on the same symmetric structure. A real crystal would probably trap them, on single anions or in bonds between two, and not be a magnetic metal."]}, "run_times": {"this_property": ["Our DFT code, r²SCAN single point with Bader charges (11 atoms, 432 k-points, spin-polarised): 81 s on 16 vCPUs (Intel Xeon)."]}}